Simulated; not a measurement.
{"formula": "Pd2RuO6", "space_group": "P4_2/mnm", "property": "relaxed structure and formation energy", "method": {"name": "r²SCAN", "program": "dft", "known_error": "On oxides and halides in our tests, it missed measured formation enthalpies by 0.07 eV per atom and volumes by 1% on average. Its competing phases and elements may have used any of our builds. Put on one zero, their energies agreed within 0.13 meV per atom in nine of ten, but about one magnetic run in fifty ended in another state."}, "notes": ["A learned potential took the relaxation's first steps, and DFT finished it. No distortion of lower symmetry was looked for, except any that an order of spins or orbitals brings, so the crystal may be unstable against one.", "The hull is built from a list of measured and predicted phases of these elements, in the same method. Most of those were relaxed by a learned potential and then loosely by DFT, which in a few left the potential's cell as it was.", "In our tests the cohesive energies of 22 transition metals missed by 0.4 eV per atom on average, and a compound carries its elements' errors in proportion.", "The states at the Fermi level are averaged over about 0.1 eV.", "A label such as O1 counts that element's sites, in the structure's order.", "The formation energy is relative to fcc Pd (ferromagnetic in r²SCAN, unlike the real metal; the moments lower that metal by about 10 meV per Pd atom), hcp Ru and O₂ molecules.", "Our list of phases has no other structure of this formula, so none was compared.", "Without a U, r²SCAN can turn an insulating oxide or halide with moments into a metal.", "The calculation leaves out spin–orbit coupling, which is strong on Ru, and can change or remove the moments, and with them the order and any gap.", "r²SCAN can give a metal moments that are too large, or that the real one lacks, and can choose the wrong order."], "caution": "Some of these results are doubtful; see the notes after them.", "structure": {"cell": {"a": 4.542, "c": 9.316}, "sites": [["Pd", "4e", 0, 0, 0.333], ["Ru", "2a", 0, 0, 0], ["O", "4f", 0.3022, 0.3022, 0], ["O", "8j", 0.3097, 0.3097, 0.3361]], "relaxed_in": "r²SCAN", "before_relaxation": {"source": "a calculated one from the Alexandria database", "space_group": "P4_2/mnm", "cell": {"a": 4.609, "c": 9.519}, "sites": [["Pd", "4e", 0, 0, 0.3333], ["Ru", "2a", 0, 0, 0], ["O", "4f", 0.2938, 0.2938, 0], ["O", "8j", 0.3102, 0.3102, 0.3371]]}}, "values": {"formation_energy_eV_per_atom": -0.708, "energy_above_hull_meV_per_atom": 7, "cohesive_energy_eV_per_atom": 4.21, "band_gap_eV": 0.0, "states_at_fermi_level_per_eV_per_atom": 0.43, "unenhanced_sommerfeld_coefficient_mJ_per_K2_per_mol_of_atoms": 1.02, "density_g_per_cm3": 7.08, "volume_Å3_per_atom": 10.68, "magnetic_order": "ferromagnetic", "kind_of_order_is_decided_in_this_method": false, "net_moment_μB_per_formula_unit": 1.94, "dimensions_of_bonding": 3, "is_polar": false, "nearest_neighbours_Å": {"Ru–O": 1.94, "Pd–O": 1.99}, "neighbours": {"Pd": "6 O (4 at 1.99 and 2 at 2.01 Å) [PdO₆ octahedron, angles 76 to 103°]", "Ru": "6 O (2 at 1.94 and 4 at 1.96 Å) [RuO₆ octahedron, angles 77 to 103°]", "O1": "1 Ru at 1.94 Å and 2 Pd at 2.01 Å", "O2": "1 Ru at 1.96 Å and 2 Pd at 1.99 Å"}, "shortest_distances_of_other_pairs_Å": {"Pd–Ru": 3.1, "Pd–Pd": 3.11}, "lowest_mixture_of_other_formulas": [{"formula": "PdRuO4", "space_group": "P2/m", "share_of_atoms": 0.667, "formation_energy_eV_per_atom": -0.848, "structure_is_from": "OQMD"}, {"formula": "PdO2", "space_group": "Pnnm", "share_of_atoms": 0.333, "formation_energy_eV_per_atom": -0.449, "structure_is_by_analogy": true}], "energy_above_that_mixture_meV_per_atom": 7}, "notes_on_the_results": {"notes": ["Through its 6 O, Pd shares edges with 1 Pd and 1 Ru, and corners with 4 Pd (Pd–O–Pd 127°) and 4 Ru. Through its 6 O, Ru shares edges with 2 Pd, and corners with 8 Pd.", "The relaxed crystal is itself among the listed phases, one from Alexandria.", "The magnetic order is undecided, since the lowest states are too close to rank with confidence."]}, "run_times": {"relaxation_and_ground_state": ["The learned potential PET-MAD, first guess at the structure, which DFT may not use (18 atoms): 16 s on 4 vCPUs (AMD EPYC).", "r²SCAN single point, 7 runs (18 atoms): from 10 s (150 k-points, light settings) to 25 s (150 k-points, spin-polarised, light settings) on 4 vCPUs (AMD EPYC), summing to 1.9 min.", "r²SCAN single point, 10 runs (spin-polarised): from 9 s (18 atoms, 150 k-points, light settings) to 32 s (36 atoms, 243 k-points) on 16 vCPUs (AMD EPYC), summing to 3.0 min.", "r²SCAN relaxation, 3 runs (18 atoms): from 11 s (192 k-points, 6 steps) to 20 s (192 k-points, spin-polarised, 6 steps) on 16 vCPUs (AMD EPYC), summing to 42 s.", "r²SCAN single point with band energies (18 atoms, 486 k-points, bands at 121 k-points, spin-polarised): 30 s on 16 vCPUs (AMD EPYC).", "Together these used 76 vCPU-minutes."]}}